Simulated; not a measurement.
{"formula": "H2SO5", "space_group": "Pbca", "property": "Bader charges", "method": {"name": "r²SCAN+rVV10, with Bader's analysis of the density", "program": "our DFT code", "known_error": "In our tests on over 100 crystals, our DFT code's and VASP's mean charges of an element differed by 0.01 e in the median, and by about 0.3 e at most, in perchlorates, where our DFT code's match a calculation with all the electrons."}, "notes": ["Sites are numbered by element in the order of the structure's list, and are given only where an element's atoms differ by 0.05 e or more.", "A Bader charge is not an oxidation state: in a salt it's usually smaller, and in an alloy it also counts how the atoms share the space.", "Our own script averages the atoms' charges, and gives any maximum of the density on a bond between two like atoms of a non-metal or metalloid to those atoms.", "The remaining notes are on the crystal's structure and ground state.", "In a crystal of molecules, the gap in r²SCAN+rVV10 was typically 35 to 45% narrower than by G₀W₀ in our tests."], "structure": {"cell": {"a": 6.231, "b": 13.862, "c": 7.542}, "sites": [["H", "8c", 0.1634, 0.0771, 0.0864], ["H", "8c", 0.2073, 0.2325, 0.1289], ["S", "8c", 0.2293, 0.1177, 0.5636], ["O", "8c", 0.0253, 0.1193, 0.4791], ["O", "8c", 0.1048, 0.14, 0.0452], ["O", "8c", 0.1148, 0.6335, 0.3936], ["O", "8c", 0.1974, 0.5362, 0.6629], ["O", "8c", 0.2291, 0.7058, 0.6805]], "relaxed_in": "r²SCAN+rVV10", "starting_structure": "a calculated one from the Materials Project"}, "values": {"mean_charges_e": {"H": 0.67, "S": 3.96, "O": -1.06}, "charges_of_unlike_sites_e": {"O1": -1.34, "O2": -0.6, "O3": -0.67, "O4": -1.37, "O5": -1.32}, "mean_basin_volumes_Å3": {"H": 1.4, "S": 3.9, "O": 15.0}}, "ground_state": {"method": "r²SCAN+rVV10", "program": "our DFT code", "energy_above_hull_meV_per_atom": 141, "magnetic_order": "none"}, "run_times": {"this_property": ["Our DFT code, r²SCAN+rVV10 single point with Bader charges (64 atoms, 64 k-points): 56 s on 16 vCPUs (Intel Xeon)."]}}